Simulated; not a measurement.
{"formula": "YTaO4", "space_group": "P2/c", "property": "relaxed structure and ground state", "method": {"name": "vdW-DF2", "program": "VASP 6.6.1", "in_general": "The crystal is relaxed with density functional theory in VASP, a plane-wave PAW code, using vdW-DF2, a nonlocal van der Waals functional, with spin. DFT starts from a learned potential's guess (PET-MAD or PET-OMat) where that lies near the starting structure, and from the starting structure too where the guess goes far. A few collinear magnetic orders are tried wherever a moment survives, and the relaxation keeps the starting symmetry unless such an order lowers it. All this is at 0 K, for perfectly ordered crystals, without zero-point energy, spin–orbit coupling or a Hubbard U. VASP gives the energies, forces and stresses, and our own optimiser moves the atoms and the cell, with the stress corrected for the finite cutoff."}, "values": {"volume_Å3_per_atom": 13.18, "density_g_per_cm3": 7.01, "formation_energy_eV_per_atom": -3.64, "band_gap_eV": 4.01, "least_direct_gap_eV": 4.3, "magnetic_order": "none"}, "structure": {"cell": {"a": 5.207, "b": 5.651, "c": 5.404, "beta": 95.84}, "sites": [["Y", "2e", 0, 0.2287, 0.25], ["Ta", "2f", 0.5, 0.6923, 0.25], ["O", "4g", 0.2496, 0.0919, 0.6], ["O", "4g", 0.2719, 0.4283, 1.0043]], "relaxed_in": "vdW-DF2", "starting_structure": "a measured one from the Crystallography Open Database", "before_relaxation": {"space_group": "P2/c", "cell": {"a": 5.111, "b": 5.451, "c": 5.298, "beta": 96.45}, "sites": [["Y", "2e", 0, 0.2342, 0.25], ["Ta", "2f", 0.5, 0.6944, 0.25], ["O", "4g", 0.252, 0.084, 0.602], ["O", "4g", 0.268, 0.434, 0.989]]}}, "measured": ["Measured at an unlisted temperature: a = 5.111 Å, b = 5.451 Å, c = 5.298 Å and β = 96.45° (Brixner and Chen, Journal of the Electrochemical Society 130, 2435, 1983; COD 1535553). The relaxed volume is 7.8% larger. In the measured cell, the relaxed fractional coordinates put every atom within 0.09 Å of its measured place."], "notes_on_the_results": {"notes": ["Relaxed YTaO₄: space group P2/c, 12 atoms in the primitive cell, 13.18 Å³ per atom, 7.01 g/cm³", "Neighbours: Y has 8 O at 2.32 to 2.69 Å. Ta has 6 O (2 at 1.90, 2 at 2.02 and 2 at 2.25 Å). O1 has 1 Ta at 1.90 Å and 2 Y at 2.32 and 2.42 Å. O2 has 2 Ta at 2.02 and 2.25 Å and 2 Y at 2.33 and 2.69 Å. The shortest Ta–Ta distance is 3.47 Å, Y–Ta 3.58 Å and Y–Y 3.74 Å.", "Formation energy: −3.640 eV per atom, from hcp Y (space group P6_3/mmc), bcc Ta (space group Im-3m) and O₂ molecules.", "Magnetism: no moments survive from a start with parallel spins.", "Band gap (vdW-DF2): 4.01 eV, indirect, from Γ to a point near k = (0.33, 0.48, 0.35). The least direct gap is 4.30 eV, at a point near k = (0.26, 0.29, 0.3). Here k is in the reciprocal axes of the conventional cell."]}, "run_times": {"this_calculation": ["VASP, vdW-DF2 single point, 2 runs (12 atoms): 2.0 min (126 k-points) and 24 min (36 k-points, spin-polarised, light settings) on 16 vCPUs.", "The learned potential PET-OMat, finite-difference Hessian to precondition DFT's relaxation (12 atoms): 12 s on 4 vCPUs (AMD EPYC).", "VASP, vdW-DF2 relaxation (12 atoms, 36 k-points, 6 steps): 6.2 min on 16 vCPUs (AMD EPYC).", "VASP, vdW-DF2 single point with band energies (12 atoms, 60 k-points, bands at 211 k-points): 3.9 min on 16 vCPUs (AMD EPYC).", "Together these used 9.6 vCPU-hours."]}}